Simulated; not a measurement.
{"material": "amorphous HfO₂ on InGaSb₂", "family": "amorphous insulators on silicon, germanium and other cubic channels", "design": {"channel": "InGaSb2", "host": "Hf", "guest": null, "share": 0.5, "nitrogen": 0}, "what": "one periodic stack of amorphous HfO₂ and InGaSb₂(001), with two interfaces", "formula": "Ga24Hf54In24O120Sb40", "method": "A stack is periodic, with two abrupt interfaces on InGaSb₂(001), and has no native oxide, interlayer, hydrogen or fixed charge. Both of the channel's faces end in Ga and In. The insulator has just enough extra anions to take the electrons of the faces' cut bonds. The channel is an unstrained, ordered cell of eight atoms, and not a random alloy. The insulator was melted and quenched between the faces by the learned potential PET-MAD, with every mass set to 25 u, under restraints that keep the channel whole, its back bonds free of anions, the anions apart and the film unpolarised. Then r²SCAN relaxed it for up to about eight steps at one k-point, with the channel's inner planes held, and lined up the two sides by the potentials at their atoms. The insulator's edges are medians over 6 cells of the glass alone, which PET-MAD quenched and r²SCAN relaxed. They are from PBE0 with 1/ε∞ of exact exchange, in one snapshot of PET-MAD's zero-point and 300 K vibrations. The channel's edges are HSE06's at r²SCAN's lattice, with the valence edge raised as spin–orbit coupling raises r²SCAN's. The code is our DFT code, but for the channel's lattice and spin–orbit shift and the glass's ε∞, which are VASP's.", "check_against_measurements": {"summary": "This method failed its check, against internal photoemission from one group on 12 channels and photoemission from seven groups on silicon. Between channels, a change in the insulator's conduction edge over the channel's valence edge was 0.68 eV off (root mean square), where 0.5 was allowed and predicting no change gives 0.70. A change of insulator was 0.69 eV off for electrons, against 0.64, and 0.87 for holes, against 0.92. Without silica, both were about twice as far off as predicting no change. Against internal photoemission, the conduction edges of insulators other than silica lay 0.5 eV too low on silicon, on average, and 0.5 eV too high on germanium. Barriers for holes were 0.7 eV too high on average, and Al₂O₃'s and HfO₂'s on silicon 0.9 to 2.3 eV too high. Nine of the alloy channels weren't compared, SiGe among them. The channel's gap, which the barrier for electrons subtracts, is unchecked, as are the density, the permittivity and the bonds.", "properties": {}}, "caveats": ["The potential feels no long-range field, and it sets where the ions near the interface end up, and so the interface's dipole. Melting eight pairs again in r²SCAN moved their mean barriers by up to 0.7 eV, and the standard errors leave that out.", "A stack has a gap if r²SCAN gives it over 0.3 eV at its one k-point. The others are averaged in, and the mean is unsound if they are the majority.", "By our own rule, a cell is partly crystallised if its cations' strongest Bragg peak is over half a perfect crystal's. Glassy ones have 0.15 to 0.4 of it, and some lie between.", "The hybrid's gaps of these glasses can miss those of real films by about 2 eV either way. Silica's is 9.9 eV against a measured 8.9 (Afanas'ev and Stesmans, 2000)."], "caution": "Some of these results are doubtful; see the notes after them.", "this_stack": {"electron_barrier_ev": 3.071, "hole_barrier_ev": 3.041, "r2scan_gap_at_one_k_point_ev": 1.041}, "mean_of_all_stacks": {"electron_barrier_ev": 2.928, "hole_barrier_ev": 3.184, "percent_with_a_gap": 100.0}, "partly_crystallised": false, "strongest_bragg_peak_of_the_cations": 0.231, "mean_atom_of_the_channel_faces": {"bonds_to_insulator_anions": 2.062, "bonds_to_insulator_cations": 0.188, "bonds_along_the_face": 0.0, "share_with_under_four_bonds": 0.125}, "largest_force_left_ev_angstrom": 0.146, "quench_ps": 13.8, "structure_from_learned_potential": {"lattice_angstrom": [[12.697, 0.0, 0.0], [0.0, 12.697, 0.0], [0.0, 0.0, 33.617]], "sites_fractional": [["Ga", 0.0226, 0.0042, 0.4668], ["In", 0.2245, 0.222, 0.481], ["Ga", 0.0136, 0.4748, 0.4819], ["In", 0.2873, 0.8219, 0.4796], ["Ga", 0.4933, 0.0199, 0.4647], ["In", 0.6927, 0.2176, 0.4605], ["Ga", 0.4876, 0.5498, 0.478], ["In", 0.7044, 0.7021, 0.4618], ["Sb", 0.1212, 0.3659, 0.428], ["Sb", 0.3727, 0.1408, 0.4214], ["Sb", 0.1233, 0.8686, 0.4236], ["Sb", 0.3749, 0.6552, 0.426], ["Sb", 0.5898, 0.3873, 0.4264], ["Sb", 0.8788, 0.125, 0.4268], ["Sb", 0.6125, 0.8776, 0.4242], ["Sb", 0.8926, 0.6116, 0.4326], ["Ga", 0.9958, 0.2481, 0.3788], ["In", 0.2504, 0.001, 0.377], ["Ga", 0.9976, 0.7437, 0.3794], ["In", 0.2534, 0.5058, 0.3808], ["Ga", 0.4997, 0.2546, 0.3762], ["In", 0.7523, 0.0002, 0.3777], ["Ga", 0.4999, 0.752, 0.3761], ["In", 0.7468, 0.4926, 0.381], ["Sb", 0.1164, 0.125, 0.3305], ["Sb", 0.3836, 0.375, 0.3305], ["Sb", 0.1164, 0.625, 0.3305], ["Sb", 0.3836, 0.875, 0.3305], ["Sb", 0.6164, 0.125, 0.3305], ["Sb", 0.8836, 0.375, 0.3305], ["Sb", 0.6164, 0.625, 0.3305], ["Sb", 0.8836, 0.875, 0.3305], ["Ga", 0.0, 0.0, 0.2833], ["In", 0.25, 0.25, 0.2833], ["Ga", 0.0, 0.5, 0.2833], ["In", 0.25, 0.75, 0.2833], ["Ga", 0.5, 0.0, 0.2833], ["In", 0.75, 0.25, 0.2833], ["Ga", 0.5, 0.5, 0.2833], ["In", 0.75, 0.75, 0.2833], ["Sb", 0.1164, 0.375, 0.2361], ["Sb", 0.3836, 0.125, 0.2361], ["Sb", 0.1164, 0.875, 0.2361], ["Sb", 0.3836, 0.625, 0.2361], ["Sb", 0.6164, 0.375, 0.2361], ["Sb", 0.8836, 0.125, 0.2361], ["Sb", 0.6164, 0.875, 0.2361], ["Sb", 0.8836, 0.625, 0.2361], ["Ga", 0.0, 0.25, 0.1889], ["In", 0.25, 0.0, 0.1889], ["Ga", 0.0, 0.75, 0.1889], ["In", 0.25, 0.5, 0.1889], ["Ga", 0.5, 0.25, 0.1889], ["In", 0.75, 0.0, 0.1889], ["Ga", 0.5, 0.75, 0.1889], ["In", 0.75, 0.5, 0.1889], ["Sb", 0.1164, 0.125, 0.1416], ["Sb", 0.3836, 0.375, 0.1416], ["Sb", 0.1164, 0.625, 0.1416], ["Sb", 0.3836, 0.875, 0.1416], ["Sb", 0.6164, 0.125, 0.1416], ["Sb", 0.8836, 0.375, 0.1416], ["Sb", 0.6164, 0.625, 0.1416], ["Sb", 0.8836, 0.875, 0.1416], ["Ga", 0.0106, 0.9945, 0.0961], ["In", 0.2518, 0.2469, 0.0948], ["Ga", 0.0006, 0.5034, 0.0934], ["In", 0.2574, 0.7435, 0.0922], ["Ga", 0.4952, 0.0018, 0.0951], ["In", 0.7558, 0.245, 0.0943], ["Ga", 0.5041, 0.4948, 0.0948], ["In", 0.7543, 0.7435, 0.0935], ["Sb", 0.1266, 0.3824, 0.0487], ["Sb", 0.382, 0.1258, 0.0451], ["Sb", 0.1269, 0.8826, 0.0459], ["Sb", 0.4096, 0.6292, 0.0477], ["Sb", 0.6301, 0.3747, 0.0476], ["Sb", 0.9016, 0.1256, 0.0496], ["Sb", 0.5985, 0.8584, 0.0517], ["Sb", 0.8948, 0.6312, 0.0419], ["Ga", 0.9979, 0.2729, 0.004], ["In", 0.2473, 0.0122, 0.9904], ["Ga", 0.9747, 0.8006, 0.9999], ["In", 0.2923, 0.4839, 0.0063], ["Ga", 0.4931, 0.2704, 0.0035], ["In", 0.7663, 0.9692, 0.025], ["Ga", 0.5624, 0.7065, 0.9888], ["In", 0.7739, 0.4865, 0.9975], ["O", 0.2798, 0.7101, 0.5267], ["O", 0.2382, 0.6429, 0.9026], ["O", 0.5609, 0.8992, 0.8212], ["O", 0.7593, 0.2047, 0.591], ["Hf", 0.9271, 0.3631, 0.9293], ["Hf", 0.0443, 0.9484, 0.9166], ["O", 0.6273, 0.5825, 0.9717], ["O", 0.4141, 0.7072, 0.6666], ["O", 0.5089, 0.4784, 0.728], ["O", 0.1596, 0.5969, 0.6699], ["O", 0.7045, 0.2619, 0.5206], ["Hf", 0.5794, 0.9932, 0.7691], ["Hf", 0.8539, 0.4769, 0.6311], ["Hf", 0.721, 0.17, 0.6985], ["O", 0.195, 0.0924, 0.5724], ["O", 0.0642, 0.8003, 0.591], ["O", 0.9055, 0.2492, 0.8879], ["Hf", 0.9602, 0.2575, 0.6548], ["Hf", 0.6298, 0.5259, 0.9147], ["Hf", 0.2279, 0.7546, 0.7781], ["O", 0.8183, 0.6268, 0.6254], ["O", 0.4126, 0.3817, 0.9845], ["O", 0.3636, 0.9847, 0.9463], ["Hf", 0.7737, 0.8448, 0.9308], ["Hf", 0.8775, 0.5831, 0.8869], ["Hf", 0.2622, 0.5511, 0.5408], ["O", 0.7209, 0.5643, 0.8683], ["Hf", 0.2524, 0.2451, 0.5784], ["Hf", 0.0182, 0.5649, 0.7951], ["O", 0.0381, 0.087, 0.874], ["Hf", 0.622, 0.1418, 0.5508], ["O", 0.8199, 0.0783, 0.739], ["Hf", 0.6985, 0.2356, 0.7986], ["O", 0.12, 0.5093, 0.5198], ["O", 0.2515, 0.903, 0.7832], ["O", 0.7072, 0.8863, 0.7597], ["O", 0.1757, 0.3441, 0.8867], ["O", 0.5545, 0.0069, 0.9234], ["O", 0.7672, 0.3745, 0.8197], ["O", 0.0078, 0.0479, 0.7756], ["Hf", 0.285, 0.938, 0.652], ["O", 0.3587, 0.4747, 0.8778], ["Hf", 0.1105, 0.113, 0.8164], ["Hf", 0.4925, 0.1089, 0.6299], ["O", 0.3132, 0.8617, 0.7034], ["O", 0.0776, 0.2643, 0.8161], ["O", 0.8439, 0.9699, 0.8377], ["O", 0.4719, 0.9132, 0.738], ["O", 0.3258, 0.6595, 0.7458], ["Hf", 0.2665, 0.7006, 0.688], ["O", 0.8834, 0.9693, 0.9162], ["O", 0.1458, 0.4658, 0.7671], ["O", 0.9219, 0.1835, 0.5344], ["O", 0.8242, 0.7251, 0.71], ["Hf", 0.4694, 0.3895, 0.8388], ["O", 0.139, 0.0513, 0.945], ["Hf", 0.7932, 0.7574, 0.6538], ["O", 0.712, 0.2946, 0.7431], ["O", 0.8047, 0.2995, 0.6594], ["O", 0.611, 0.0985, 0.728], ["O", 0.4555, 0.9674, 0.6552], ["Hf", 0.4752, 0.8672, 0.935], ["Hf", 0.6154, 0.0098, 0.8651], ["Hf", 0.6731, 0.3181, 0.6248], ["O", 0.7965, 0.4781, 0.932], ["O", 0.0264, 0.6356, 0.8897], ["O", 0.3971, 0.9513, 0.4975], ["O", 0.144, 0.7594, 0.7264], ["O", 0.1719, 0.3124, 0.7089], ["O", 0.8645, 0.1175, 0.6661], ["O", 0.8767, 0.3456, 0.9871], ["O", 0.4415, 0.7994, 0.8845], ["O", 0.4381, 0.0731, 0.7814], ["O", 0.6636, 0.0794, 0.8099], ["O", 0.9551, 0.4156, 0.7807], ["O", 0.2041, 0.6354, 0.588], ["Hf", 0.2185, 0.7988, 0.5741], ["Hf", 0.838, 0.3027, 0.5495], ["O", 0.0304, 0.4746, 0.9416], ["O", 0.9862, 0.9315, 0.6954], ["Hf", 0.9853, 0.7615, 0.7225], ["O", 0.276, 0.7178, 0.834], ["O", 0.6291, 0.8145, 0.9567], ["O", 0.0664, 0.1402, 0.6742], ["O", 0.9766, 0.7517, 0.6587], ["O", 0.945, 0.4101, 0.5249], ["O", 0.1377, 0.2752, 0.6233], ["O", 0.6752, 0.8626, 0.8824], ["Hf", 0.5831, 0.7601, 0.8462], ["O", 0.535, 0.4093, 0.9009], ["O", 0.1227, 0.2666, 0.5415], ["Hf", 0.3255, 0.0191, 0.5471], ["Hf", 0.1552, 0.1954, 0.91], ["O", 0.0903, 0.71, 0.806], ["Hf", 0.7268, 0.5294, 0.8083], ["O", 0.7142, 0.5507, 0.748], ["Hf", 0.3285, 0.9961, 0.7474], ["O", 0.6102, 0.6083, 0.4936], ["O", 0.9448, 0.3305, 0.5993], ["O", 0.3921, 0.5059, 0.5146], ["O", 0.2934, 0.2095, 0.9384], ["Hf", 0.9702, 0.0799, 0.7173], ["O", 0.8803, 0.5921, 0.8242], ["O", 0.9411, 0.4371, 0.8722], ["O", 0.7007, 0.4693, 0.6601], ["O", 0.2422, 0.1117, 0.7839], ["O", 0.5359, 0.6325, 0.8909], ["O", 0.9896, 0.6086, 0.7411], ["O", 0.2156, 0.908, 0.5295], ["O", 0.8404, 0.8598, 0.9883], ["O", 0.1436, 0.9805, 0.6374], ["Hf", 0.1372, 0.7238, 0.8652], ["Hf", 0.0081, 0.9107, 0.6331], ["O", 0.558, 0.2713, 0.8183], ["O", 0.4334, 0.7565, 0.9722], ["O", 0.98, 0.9706, 0.5165], ["O", 0.0415, 0.252, 0.951], ["Hf", 0.8444, 0.96, 0.7812], ["O", 0.5875, 0.1058, 0.4924], ["O", 0.7601, 0.4158, 0.588], ["O", 0.924, 0.8354, 0.7684], ["O", 0.3425, 0.1855, 0.6296], ["O", 0.5686, 0.493, 0.8104], ["Hf", 0.2246, 0.4149, 0.8132], ["O", 0.1194, 0.1006, 0.489], ["Hf", 0.6456, 0.4244, 0.7127], ["O", 0.0038, 0.5269, 0.6033], ["O", 0.0407, 0.8289, 0.9533], ["O", 0.2774, 0.0687, 0.6963], ["Hf", 0.925, 0.3226, 0.8299], ["O", 0.3433, 0.3062, 0.8101], ["O", 0.5058, 0.2222, 0.952], ["O", 0.6488, 0.7901, 0.6763], ["O", 0.1149, 0.8726, 0.8741], ["O", 0.7168, 0.1112, 0.8876], ["O", 0.6567, 0.0963, 0.6469], ["O", 0.2205, 0.7877, 0.6397], ["Hf", 0.6947, 0.7273, 0.7456], ["Hf", 0.3646, 0.1563, 0.8259], ["Hf", 0.149, 0.4986, 0.9054], ["O", 0.3579, 0.4997, 0.8033], ["Hf", 0.0789, 0.6524, 0.6255], ["O", 0.4678, 0.6798, 0.8183], ["O", 0.4786, 0.0622, 0.5741], ["O", 0.7016, 0.0193, 0.5669], ["Hf", 0.7948, 0.0484, 0.6124], ["Hf", 0.0405, 0.0897, 0.5456], ["O", 0.2372, 0.4137, 0.5742], ["O", 0.1388, 0.5214, 0.8423], ["Hf", 0.4326, 0.1182, 0.9192], ["O", 0.9561, 0.0375, 0.5979], ["Hf", 0.0702, 0.4019, 0.5681], ["O", 0.4097, 0.2562, 0.8786], ["O", 0.8488, 0.1847, 0.8185], ["Hf", 0.4958, 0.8201, 0.6895], ["O", 0.332, 0.186, 0.53], ["O", 0.9685, 0.4186, 0.6744], ["O", 0.5565, 0.2386, 0.5957], ["O", 0.2335, 0.1286, 0.8605], ["Hf", 0.2087, 0.2021, 0.6715], ["O", 0.4649, 0.0706, 0.8619], ["O", 0.5419, 0.7093, 0.737], ["O", 0.3269, 0.911, 0.5927], ["O", 0.8319, 0.8974, 0.6305], ["Hf", 0.3762, 0.3593, 0.925], ["Hf", 0.3793, 0.6416, 0.8701], ["O", 0.6857, 0.6967, 0.805], ["Hf", 0.0407, 0.3883, 0.7273], ["O", 0.2575, 0.4576, 0.9468], ["Hf", 0.8633, 0.0951, 0.8731], ["Hf", 0.4595, 0.585, 0.7677], ["O", 0.9639, 0.2519, 0.7204], ["O", 0.6029, 0.2884, 0.6782], ["O", 0.8271, 0.7102, 0.9178]]}, "structure_after_r2scan": {"lattice_angstrom": [[12.697, 0.0, 0.0], [0.0, 12.697, 0.0], [0.0, 0.0, 33.617]], "sites_fractional": [["Ga", 0.0242, 0.0071, 0.466], ["In", 0.2349, 0.2148, 0.4763], ["Ga", 0.0095, 0.4753, 0.4785], ["In", 0.2897, 0.8207, 0.4776], ["Ga", 0.5011, 0.011, 0.4638], ["In", 0.6947, 0.2135, 0.4603], ["Ga", 0.4897, 0.5438, 0.475], ["In", 0.7062, 0.6994, 0.4637], ["Sb", 0.1227, 0.3632, 0.4276], ["Sb", 0.3814, 0.1335, 0.42], ["Sb", 0.1219, 0.8674, 0.4238], ["Sb", 0.3777, 0.6559, 0.4247], ["Sb", 0.5917, 0.3834, 0.4262], ["Sb", 0.881, 0.1278, 0.4269], ["Sb", 0.6179, 0.8722, 0.4236], ["Sb", 0.8924, 0.6147, 0.4319], ["Ga", 0.9973, 0.2491, 0.3781], ["In", 0.2486, 0.9987, 0.3769], ["Ga", 0.9983, 0.7454, 0.3785], ["In", 0.2526, 0.5049, 0.3811], ["Ga", 0.5008, 0.2549, 0.3751], ["In", 0.7551, 0.0019, 0.3779], ["Ga", 0.5016, 0.7528, 0.375], ["In", 0.7482, 0.4938, 0.3811], ["Sb", 0.1164, 0.125, 0.3305], ["Sb", 0.3836, 0.375, 0.3305], ["Sb", 0.1164, 0.625, 0.3305], ["Sb", 0.3836, 0.875, 0.3305], ["Sb", 0.6164, 0.125, 0.3305], ["Sb", 0.8836, 0.375, 0.3305], ["Sb", 0.6164, 0.625, 0.3305], ["Sb", 0.8836, 0.875, 0.3305], ["Ga", 0.0, 0.0, 0.2833], ["In", 0.25, 0.25, 0.2833], ["Ga", 0.0, 0.5, 0.2833], ["In", 0.25, 0.75, 0.2833], ["Ga", 0.5, 0.0, 0.2833], ["In", 0.75, 0.25, 0.2833], ["Ga", 0.5, 0.5, 0.2833], ["In", 0.75, 0.75, 0.2833], ["Sb", 0.1164, 0.375, 0.2361], ["Sb", 0.3836, 0.125, 0.2361], ["Sb", 0.1164, 0.875, 0.2361], ["Sb", 0.3836, 0.625, 0.2361], ["Sb", 0.6164, 0.375, 0.2361], ["Sb", 0.8836, 0.125, 0.2361], ["Sb", 0.6164, 0.875, 0.2361], ["Sb", 0.8836, 0.625, 0.2361], ["Ga", 0.0, 0.25, 0.1889], ["In", 0.25, 0.0, 0.1889], ["Ga", 0.0, 0.75, 0.1889], ["In", 0.25, 0.5, 0.1889], ["Ga", 0.5, 0.25, 0.1889], ["In", 0.75, 0.0, 0.1889], ["Ga", 0.5, 0.75, 0.1889], ["In", 0.75, 0.5, 0.1889], ["Sb", 0.1164, 0.125, 0.1416], ["Sb", 0.3836, 0.375, 0.1416], ["Sb", 0.1164, 0.625, 0.1416], ["Sb", 0.3836, 0.875, 0.1416], ["Sb", 0.6164, 0.125, 0.1416], ["Sb", 0.8836, 0.375, 0.1416], ["Sb", 0.6164, 0.625, 0.1416], ["Sb", 0.8836, 0.875, 0.1416], ["Ga", 0.0082, 0.9964, 0.0958], ["In", 0.2461, 0.2518, 0.0945], ["Ga", 0.9978, 0.5059, 0.0932], ["In", 0.2559, 0.7449, 0.0923], ["Ga", 0.4933, 0.0045, 0.0951], ["In", 0.7514, 0.2479, 0.0935], ["Ga", 0.5052, 0.493, 0.0954], ["In", 0.7489, 0.7492, 0.0928], ["Sb", 0.1209, 0.3859, 0.0469], ["Sb", 0.3736, 0.1264, 0.0459], ["Sb", 0.1196, 0.8784, 0.0458], ["Sb", 0.4091, 0.6254, 0.0482], ["Sb", 0.6193, 0.3717, 0.0454], ["Sb", 0.8981, 0.1265, 0.0486], ["Sb", 0.5914, 0.8638, 0.0494], ["Sb", 0.8848, 0.628, 0.0416], ["Ga", 0.9875, 0.2753, 0.0034], ["In", 0.2363, 0.0119, 0.9927], ["Ga", 0.9678, 0.793, 0.9999], ["In", 0.2915, 0.4827, 0.0048], ["Ga", 0.4785, 0.2679, 0.001], ["In", 0.76, 0.9744, 0.0228], ["Ga", 0.5516, 0.693, 0.9876], ["In", 0.7634, 0.4837, 0.9963], ["O", 0.2811, 0.7081, 0.5237], ["O", 0.228, 0.6472, 0.8996], ["O", 0.5616, 0.8881, 0.8217], ["O", 0.7635, 0.1984, 0.5898], ["Hf", 0.9112, 0.3556, 0.9268], ["Hf", 0.0369, 0.9385, 0.917], ["O", 0.6199, 0.5714, 0.9704], ["O", 0.4259, 0.7038, 0.6643], ["O", 0.5151, 0.4807, 0.7251], ["O", 0.1706, 0.5897, 0.6664], ["O", 0.7049, 0.2593, 0.5197], ["Hf", 0.5833, 0.9892, 0.7733], ["Hf", 0.8589, 0.473, 0.6294], ["Hf", 0.7344, 0.1719, 0.6999], ["O", 0.197, 0.0885, 0.5717], ["O", 0.0698, 0.798, 0.5901], ["O", 0.8898, 0.2388, 0.8869], ["Hf", 0.9714, 0.2541, 0.6538], ["Hf", 0.6293, 0.5257, 0.9116], ["Hf", 0.2325, 0.745, 0.774], ["O", 0.8222, 0.6229, 0.6226], ["O", 0.3914, 0.3684, 0.9769], ["O", 0.3499, 0.9763, 0.9493], ["Hf", 0.7664, 0.833, 0.9325], ["Hf", 0.8773, 0.5763, 0.8874], ["Hf", 0.2611, 0.5492, 0.5368], ["O", 0.7196, 0.5766, 0.8661], ["Hf", 0.2469, 0.2432, 0.5776], ["Hf", 0.0189, 0.5547, 0.7953], ["O", 0.0297, 0.0789, 0.8763], ["Hf", 0.6267, 0.1359, 0.5504], ["O", 0.8286, 0.0681, 0.7362], ["Hf", 0.6841, 0.2224, 0.7934], ["O", 0.1177, 0.5112, 0.5155], ["O", 0.2605, 0.8914, 0.781], ["O", 0.7113, 0.8875, 0.7587], ["O", 0.1753, 0.3413, 0.8949], ["O", 0.5399, 0.9909, 0.925], ["O", 0.7578, 0.3683, 0.8155], ["O", 0.0106, 0.0338, 0.7743], ["Hf", 0.2914, 0.9326, 0.6509], ["O", 0.3473, 0.4711, 0.8729], ["Hf", 0.1082, 0.0985, 0.818], ["Hf", 0.4938, 0.1074, 0.6283], ["O", 0.3247, 0.8545, 0.7019], ["O", 0.058, 0.2409, 0.8186], ["O", 0.8465, 0.9612, 0.8342], ["O", 0.4841, 0.9281, 0.7331], ["O", 0.335, 0.6544, 0.7431], ["Hf", 0.2783, 0.6932, 0.685], ["O", 0.8791, 0.9522, 0.9145], ["O", 0.1488, 0.4631, 0.7667], ["O", 0.9198, 0.1793, 0.5313], ["O", 0.8301, 0.7166, 0.7072], ["Hf", 0.4743, 0.389, 0.838], ["O", 0.1247, 0.047, 0.9471], ["Hf", 0.7994, 0.7521, 0.6516], ["O", 0.7266, 0.3013, 0.7406], ["O", 0.8112, 0.2902, 0.6582], ["O", 0.6343, 0.1227, 0.744], ["O", 0.4607, 0.9641, 0.6521], ["Hf", 0.4574, 0.8575, 0.9373], ["Hf", 0.6042, 0.9963, 0.8688], ["Hf", 0.6797, 0.3122, 0.6252], ["O", 0.7839, 0.47, 0.9295], ["O", 0.0219, 0.6396, 0.8836], ["O", 0.399, 0.9493, 0.4956], ["O", 0.1505, 0.7502, 0.7223], ["O", 0.1733, 0.3112, 0.7084], ["O", 0.8749, 0.1132, 0.6654], ["O", 0.8664, 0.3455, 0.9858], ["O", 0.4217, 0.7999, 0.8857], ["O", 0.4382, 0.0669, 0.7836], ["O", 0.6472, 0.077, 0.818], ["O", 0.9573, 0.4061, 0.7803], ["O", 0.2074, 0.6326, 0.5848], ["Hf", 0.2224, 0.7972, 0.5722], ["Hf", 0.8395, 0.2988, 0.5483], ["O", 0.0004, 0.4872, 0.9346], ["O", 0.9919, 0.9259, 0.6942], ["Hf", 0.9911, 0.7442, 0.7209], ["O", 0.2745, 0.7076, 0.8305], ["O", 0.619, 0.8023, 0.9577], ["O", 0.0769, 0.1353, 0.6743], ["O", 0.9827, 0.7451, 0.6573], ["O", 0.9423, 0.4085, 0.5216], ["O", 0.1431, 0.2694, 0.6251], ["O", 0.6726, 0.8489, 0.8834], ["Hf", 0.5934, 0.7456, 0.8452], ["O", 0.5485, 0.4109, 0.8906], ["O", 0.1131, 0.2602, 0.5446], ["Hf", 0.3278, 0.0184, 0.5456], ["Hf", 0.1392, 0.182, 0.9109], ["O", 0.0922, 0.7014, 0.8015], ["Hf", 0.7308, 0.5243, 0.8065], ["O", 0.7177, 0.5521, 0.7469], ["Hf", 0.334, 0.9924, 0.7474], ["O", 0.6111, 0.6009, 0.4924], ["O", 0.9483, 0.3291, 0.5976], ["O", 0.3891, 0.5024, 0.5101], ["O", 0.2798, 0.1969, 0.9391], ["Hf", 0.9786, 0.0738, 0.7157], ["O", 0.8813, 0.5844, 0.823], ["O", 0.9271, 0.4263, 0.8696], ["O", 0.7123, 0.4654, 0.6596], ["O", 0.2411, 0.1015, 0.785], ["O", 0.5336, 0.6378, 0.8914], ["O", 0.9942, 0.5916, 0.7386], ["O", 0.2193, 0.906, 0.5276], ["O", 0.8344, 0.8566, 0.9891], ["O", 0.1491, 0.9733, 0.6369], ["Hf", 0.1346, 0.7271, 0.8604], ["Hf", 0.0123, 0.9072, 0.6323], ["O", 0.5449, 0.2667, 0.8138], ["O", 0.4209, 0.7349, 0.9701], ["O", 0.985, 0.9703, 0.5156], ["O", 0.0304, 0.2549, 0.95], ["Hf", 0.8574, 0.949, 0.7782], ["O", 0.5939, 0.0987, 0.4915], ["O", 0.7626, 0.4101, 0.5873], ["O", 0.9253, 0.8164, 0.7664], ["O", 0.347, 0.1816, 0.6287], ["O", 0.5725, 0.4926, 0.8078], ["Hf", 0.2399, 0.4265, 0.8116], ["O", 0.1222, 0.1023, 0.4878], ["Hf", 0.6525, 0.4236, 0.7115], ["O", 0.0083, 0.5256, 0.6011], ["O", 0.0368, 0.8199, 0.9538], ["O", 0.2843, 0.0633, 0.6959], ["Hf", 0.9112, 0.3112, 0.8277], ["O", 0.3319, 0.3013, 0.8124], ["O", 0.5112, 0.1929, 0.957], ["O", 0.6566, 0.7879, 0.6749], ["O", 0.1099, 0.8738, 0.8719], ["O", 0.7147, 0.0822, 0.8941], ["O", 0.6626, 0.0961, 0.651], ["O", 0.2306, 0.7814, 0.6375], ["Hf", 0.702, 0.7289, 0.7434], ["Hf", 0.3615, 0.1524, 0.8271], ["Hf", 0.1329, 0.5083, 0.9043], ["O", 0.3698, 0.496, 0.7974], ["Hf", 0.0867, 0.6484, 0.6237], ["O", 0.4693, 0.6758, 0.8193], ["O", 0.4798, 0.0618, 0.572], ["O", 0.7014, 0.013, 0.5693], ["Hf", 0.7987, 0.0457, 0.6137], ["Hf", 0.0417, 0.0909, 0.5451], ["O", 0.2326, 0.4113, 0.5699], ["O", 0.131, 0.5092, 0.8421], ["Hf", 0.4234, 0.1115, 0.9222], ["O", 0.9602, 0.0372, 0.5974], ["Hf", 0.0672, 0.4053, 0.564], ["O", 0.4038, 0.2549, 0.8812], ["O", 0.8303, 0.1749, 0.8175], ["Hf", 0.5035, 0.8195, 0.688], ["O", 0.3294, 0.1856, 0.5286], ["O", 0.9729, 0.4154, 0.6722], ["O", 0.5636, 0.2315, 0.5956], ["O", 0.2268, 0.125, 0.8617], ["Hf", 0.2168, 0.2002, 0.6725], ["O", 0.457, 0.0679, 0.8647], ["O", 0.5472, 0.7165, 0.7366], ["O", 0.3296, 0.9104, 0.591], ["O", 0.8378, 0.8937, 0.6294], ["Hf", 0.3274, 0.3524, 0.9197], ["Hf", 0.3762, 0.6497, 0.8709], ["O", 0.6906, 0.6958, 0.8022], ["Hf", 0.042, 0.3892, 0.7265], ["O", 0.2401, 0.4781, 0.9466], ["Hf", 0.8535, 0.0829, 0.8718], ["Hf", 0.4728, 0.5858, 0.7658], ["O", 0.9683, 0.249, 0.7182], ["O", 0.6073, 0.2884, 0.6781], ["O", 0.8249, 0.699, 0.9215]]}, "definitions": "The barrier for holes is the channel's valence edge less the insulator's, and that for electrons is the insulator's conduction edge less the channel's. By our own rule, the glass's valence edge passes over one filled level for every 20 anions, which in oxides usually puts it 0.2 to 0.7 eV under the highest, and with nitrogen can put it further. Its conduction edge passes over up to as many empty levels that are spread over fewer than ten atoms.", "notes_on_the_results": {"caveats": ["The channel has next to no gap in this calculation, and any that the real one has would lower the barrier for electrons."]}, "run_times": ["r²SCAN and HSE06 on the channel's crystal in our DFT code (8 atoms): 296 s on 16 vCPUs (Intel Xeon).", "melt, quench and vibrations of the glass with PET-MAD, 6 runs (99 atoms): 858 to 1,550 s each on 4 vCPUs (AMD EPYC, Intel Xeon).", "r²SCAN relaxation of the glass in our DFT code, 6 runs (99 atoms): 121 to 575 s each on 16 vCPUs (AMD EPYC, Intel Xeon).", "levels of the glass in our DFT code, once with HSE06 and twice with dielectric-dependent PBE0, 6 runs (99 atoms): 457 to 883 s each on 16 vCPUs (AMD EPYC, Intel Xeon).", "melt and quench of the insulator on the channel with PET-MAD, 10 runs (262 atoms): 839 to 2,691 s each on 16 vCPUs (AMD EPYC, Intel Xeon).", "r²SCAN relaxation of the stack in our DFT code, 10 runs (262 atoms): 435 to 2,194 s each on 16 vCPUs (AMD EPYC, Intel Xeon)."]}